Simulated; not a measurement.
{"film": "amorphous In–Ga–Zn oxide (In:Ga:Zn = 10:1:1)", "defect": "an oxygen vacancy", "method": "Plane-wave PAW DFT in VASP 6.6.1, with the potentials In_d, Ga_d_GW, Zn, O and H, at 450 eV, in a periodic amorphous cell of about 72 metal atoms, made self-consistent at the one k-point (¼, ¼, ¼). Each run begins with a rough one in PBEsol, which in a charged cell gives a BRMIX warning, as it starts from neutral atoms. Every run is a single point at a structure that r²SCAN relaxed in our DFT code, in a cell that a learned potential had quenched. A defect's structure is a minimum from a search about one site. It needn't be the lowest there, nor its charge the stable one. The cell has one defect for about 100 O, and a uniform background cancels any charge. Its O are matched to the perfect film's by the least movement, which also names any vacant site, and a distance from the defect is from the nearest of that site and its H. r²SCAN and LAK are meta-GGAs, and HSE06 is a screened hybrid. A shift is a core electron's binding energy, as XPS sees it, less its element's mean in the perfect cell. An initial-state shift has no hole, and is that of the depth of r²SCAN's 1s level, for the metals too. A shift with the hole comes from the cost in total energy of taking an electron from one atom's O 1s, In 3d, Ga 2p or Zn 2p shell and out of the cell, while the valence electrons relax, without spin, and the atoms and the other core electrons are held. That cost less the 1s level's depth is set against its mean over eight O, or two atoms of that metal, drawn at random from the perfect cell, and the difference is added to the initial-state shift. A defect's cell is aligned with the perfect one on the levels of the half of the atoms that lie furthest from the defect. The atoms described are any hydroxyl's O, the nearest metal to any H on metal and, where electrons are trapped, the nearby metal or pair of metals whose spheres gain most s electrons in r²SCAN. Beside an H, those must also match the metals that hold the electrons in our DFT code. If that leaves no O or no metal, the most changed one is added, which is that within 4 Å whose 1s level the defect moves most, up or down. In, Ga and Zn count as bonded to O within 2.65, 2.35 and 2.5 Å, and to H within 2.45, 2.2 and 2.25, and H to O within 1.3.", "film's_making": "The film is modelled by 7 cubic, periodic and stoichiometric cells of 177 atoms, with no surface and no hydrogen of their own. A learned potential cooled each from a melt, at 30 K/ps from 1,900 to 700 K, at no pressure. Most compositions were cooled more slowly, but those like this one then tend to crystallise. 1 more of this film's cells was dropped for beginning to crystallise. r²SCAN relaxed the cells to zero pressure, though a cube keeps a shear stress of about 1 GPa, and aged them: it put a vacancy (neutral, and +2) or a proton at each O, or a hydride beside each metal atom, relaxed, undid that and relaxed again, and kept any form that was over 0.04 eV lower with no O–O or metal–metal bond. A wider search can still find lower ones. A sputtered or ALD film isn't made so, and its structure may differ.", "known_errors": "An initial-state shift can have the wrong sign beside a defect: in our first 450 or so defects, r²SCAN's hole added 0.4 to 1.0 eV at a hydroxyl, and took 0.3 to 1.0 eV from a metal with trapped electrons, 0.2 ± 0.1 from a hydride's metal and 0.1 ± 0.2 from an O beside a vacancy. Beside a charged defect that was alone, with no free carriers, the shifts would be roughly 0.2 eV higher for each positive charge and lower for each negative one, which can be 100% of them, and that isn't added. The few drawn atoms leave the zero of the shifts with a hole unsure by about 0.04 eV, or 8% of a shift of 0.5 eV. In five defects' cells, a cutoff of 600 eV or four k-points moved r²SCAN's shifts by at most 0.01 eV, or 2% of their mean size. Between gases, such shifts were within about 5% of those of PySCF with all electrons, though each metal had only two or three gases. No larger cell was tried, and no second code has repeated a film.", "lab_check": "Against hydroxyls' measured O 1s shifts in eight crystalline hydroxides and oxyhydroxides, r²SCAN's were 14% (0.16 eV) off on average, mostly too small, which passes our bar of 25%. LAK's and HSE06's were 12% off. In amorphous InGaZnO₄, ZnGa₂O₄ and ZnAl₂O₄, seven separations of O 1s from a metal's line, less the same in that metal's own oxide, were 92% (0.23 eV) off in r²SCAN, which misses that bar, though the sources themselves scatter by 0.1 to 0.3 eV. The shifts of metal–metal bonds in GaSe and InSe had the right sign and were 33% too small, but are too few for a test. No shift at a vacancy or a hydride was checked.", "series": "XPS shifts: oxygen vacancies in amorphous In–Ga–Zn oxide (In:Ga:Zn = 10:1:1)", "cell": {"name": "cell 5, site 176", "atoms_with_no_defect": "In60 Ga6 Zn6 O105", "side_Å": 13.35, "film's_density_g/cm³": 6.57}, "charge": "0", "metals_about_the_vacant_site_in_the_perfect_film": "In2Ga", "atoms_within_4_Å_of_the_defect_or_described_below,_by_their_numbers_in_this_cell,_xyz_in_Å": "the vacant site: 0.00 0.00 0.00; Ga 63: 0.69 -0.49 -1.24; In 56: -1.52 -0.40 0.39; O 132: 2.24 0.14 -0.35; In 55: 1.43 1.31 1.25; O 134: 0.75 -0.06 2.79; O 90: 0.45 0.52 -2.81; O 162: -1.09 -2.26 1.46; O 154: -0.28 2.45 1.78; O 133: 0.74 -2.16 -2.08; O 94: -2.79 1.52 0.12; In 48: 0.84 -2.13 2.26; O 122: -2.43 -0.04 2.29; In 40: -1.53 3.18 0.08; O 79: 2.52 -2.37 0.85; O 140: -3.40 -1.06 -0.49; O 143: -0.09 3.44 -1.38; O 112: 2.43 2.86 0.30; In 3: -1.10 1.09 3.58", "atoms": [{"line": "O 1s of atom 132", "is": "the most changed O within 4 Å", "neighbours_(and_how_many_O_each_metal_has)": "Ga at 1.89 Å (3 O), In at 2.14 Å (5 O), In at 2.29 Å (5 O), In at 2.29 Å (6 O)", "from_the_defect_Å": 2.27, "in_the_perfect_film": "Ga at 1.85 Å (4 O), In at 2.15 Å (6 O), In at 2.17 Å (5 O), In at 2.31 Å (6 O)", "moved_from_there_Å": 0.34, "initial-state_shift_in_r²SCAN_eV": 0.78, "of_which_the_change_from_the_perfect_film_eV": 0.49, "shift_with_the_hole_eV": {"r²SCAN": 0.66, "LAK": 0.63, "HSE06": 0.68}}, {"line": "In 3d of atom 56", "is": "a metal with a share of the trapped electrons", "neighbours": "O at 2.14, 2.17, 2.19 and 2.32 Å; nearest metal Ga at 2.75 Å", "from_the_defect_Å": 1.62, "in_the_perfect_film": "O at 2.04, 2.06, 2.12, 2.13 and 2.15 Å; nearest metal In at 3.12 Å", "moved_from_there_Å": 0.44, "s_electrons_gained_in_r²SCAN": 0.12, "initial-state_shift_in_r²SCAN_eV": 0.58, "of_which_the_change_from_the_perfect_film_eV": 0.71, "shift_with_the_hole_eV": {"r²SCAN": 0.08, "LAK": 0.1, "HSE06": 0.07}}, {"line": "Ga 2p of atom 63", "is": "a metal with a share of the trapped electrons", "neighbours": "O at 1.88, 1.89 and 1.89 Å; nearest metal In at 2.75 Å", "from_the_defect_Å": 1.5, "in_the_perfect_film": "O at 1.84, 1.85, 1.85 and 1.89 Å; nearest metal In at 2.91 Å", "moved_from_there_Å": 0.44, "s_electrons_gained_in_r²SCAN": 0.06, "initial-state_shift_in_r²SCAN_eV": 0.54, "of_which_the_change_from_the_perfect_film_eV": 0.5, "shift_with_the_hole_eV": {"r²SCAN": 0.05, "LAK": 0.02, "HSE06": 0.07}}], "other_atoms_within_4_Å": {"columns": "the atom (and its neighbours), its distance from the defect in Å, its initial-state shift in r²SCAN, and the change in that from the perfect film, in eV", "rows": ["In 55 (5 O, was 6 O) 2.31 0.35 0.29", "O 134 (In4) 2.89 0.54 0.27", "O 90 (In2Ga) 2.90 0.10 0.05", "O 162 (In4) 2.90 0.15 -0.11", "O 154 (In4) 3.04 0.58 0.17", "O 133 (In3Ga) 3.09 0.12 -0.01", "O 94 (In4, was In3) 3.18 0.26 0.42", "In 48 (5 O) 3.22 0.21 -0.03", "O 122 (In4) 3.34 0.25 0.21", "In 40 (5 O) 3.53 0.05 0.00", "O 79 (In3) 3.56 0.05 0.17", "O 140 (In2GaZn) 3.59 0.52 -0.02", "O 143 (In3Zn) 3.71 -0.18 0.07", "O 112 (In2Zn) 3.76 -0.59 0.07", "In 3 (6 O) 3.90 0.30 0.14"]}, "initial-state_shifts_in_r²SCAN_of_the_cell's_104_O": {"mean_change_from_the_perfect_film_of_the_12_within_4_Å_eV": 0.15, "greatest_eV": {"here": 0.78, "at_the_same_sites_in_the_perfect_film": 0.67}, "number_over_+0.8_eV": {"here": 0, "at_the_same_sites_in_the_perfect_film": 0}}, "mean_seconds_for_one_hole_on_16_vCPUs,_with_the_last_two_starting_from_r²SCAN's_orbitals": {"the start in PBEsol": 247, "r²SCAN": 390, "LAK": 445, "HSE06": 2483}, "run_times": ["r²SCAN ground state, with core levels and field gradients, in VASP, 2 runs (176 to 177 atoms): 656 to 831 s each on 16 vCPUs (AMD EPYC).", "single points with a core hole in r²SCAN, then LAK, then HSE06, in VASP, 3 runs (176 atoms): 2,724 to 4,172 s each on 16 vCPUs (AMD EPYC, Intel Xeon).", "LAK ground state, with core levels and field gradients, in VASP (176 atoms): 570 s on 16 vCPUs (Intel Xeon).", "HSE06 ground state, with core levels and field gradients, in VASP (176 atoms): 3,042 s on 16 vCPUs (Intel Xeon)."]}